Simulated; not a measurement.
{"formula": "GdAg2Si2", "space_group": "I4/mmm", "property": "Bader charges", "method": {"name": "r²SCAN, with Bader's analysis of the density", "program": "our DFT code", "known_error": "In our tests on over 100 crystals, our DFT code's and VASP's mean charges of an element differed by 0.01 e in the median, and by about 0.3 e at most, in perchlorates, where our DFT code's match a calculation with all the electrons."}, "notes": ["A Bader charge is not an oxidation state: in a salt it's usually smaller, and in an alloy it also counts how the atoms share the space.", "Our own script averages the atoms' charges, and gives any maximum of the density on a bond between two like atoms of a non-metal or metalloid to those atoms.", "Electrons between the atoms, as in an electride, count as an atom's unless the density has a maximum there.", "The remaining notes are on the crystal's structure and ground state.", "r²SCAN can choose the wrong magnetic order in a metal."], "values": {"mean_charges_e": {"Gd": 1.61, "Ag": -0.36, "Si": -0.44}, "mean_basin_volumes_Å3": {"Gd": 18.0, "Ag": 18.8, "Si": 18.6}}, "structure": {"cell": {"a": 4.16, "c": 10.731}, "sites": [["Gd", "2a", 0, 0, 0], ["Ag", "4d", 0, 0.5, 0.25], ["Si", "4e", 0, 0, 0.3932]], "relaxed_in": "r²SCAN", "starting_structure": "a calculated one from the Materials Project"}, "ground_state": {"method": "r²SCAN", "program": "our DFT code", "energy_above_hull_meV_per_atom": 0, "magnetic_order": "antiferromagnetic"}, "run_times": {"this_property": ["Our DFT code, r²SCAN single point with Bader charges (10 atoms, 576 k-points, spin-polarised): 45 s on 16 vCPUs (AMD EPYC)."]}}